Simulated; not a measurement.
{"step": "O3* → O2* + O*", "face": "Ru(10-11)", "about": "Part of a network of reactions for the thermal atomic layer deposition of Ru on itself. The slab was cut from the crystal at rev-vdW-DF2's lattice (a = 2.711, c = 4.276 Å), and is 6.5 Å thick, with its lowest 50% of atoms held. In rev-vdW-DF2 its surface energy is 10% above that of the lowest face that was tried, (0001). In rev-vdW-DF2's tests of this slab with Cl, CO and an adatom, a finer k-mesh than the energies' moved an energy of adsorption by up to 0.02 eV (1.0%), a wider cell (where the site was the same) by 0.008 eV (0.4%), and more held layers by 0.09 eV (4.8%), where the percentages are of those energies' mean size.", "method": "Plane-wave PAW DFT in our DFT code. rev-vdW-DF2 made the structures and vibrations, from starts that learned potentials proposed, and r²SCAN+rVV10, optB88-vdW and RPBE are single points on those structures. optB88-vdW is close kin to rev-vdW-DF2, so their agreement shows little, and RPBE has no dispersion, so it binds large fragments too weakly. A star marks what is adsorbed. Each fragment is alone in its cell on a clean face, where a film that grows is crowded and rough. Energies are electronic, with no zero-point energy unless they say so. The slab is Ru56, with its lowest 28 atoms held, in a cell of 0.93 nm² by 22.5 Å, with a dipole correction. Its k-mesh is 2×2 shifted for structures and 3×3 for energies, which are extrapolated from a Gaussian smearing of 0.2 eV. Each energy had a search for lower electronic states. rev-vdW-DF2's also tested for a magnet, and the other methods have spin only where it found one. Wavenumbers are with the slab held still, so by the reduced mass the stretch of a bond to one of its atoms is too low, by up to about half where that atom is much the lighter. Reactants and products are each at their lowest found, and apart, from runs that aren't among those timed here. For a metal complex that any cycle doses, a whole silane, H2, O2, O3 and N2O, that is only among the forms in which it lands from the gas. Free molecules and solids were relaxed in rev-vdW-DF2 too, in cells and meshes of their own, and each method has one cutoff for them and the slab. Atoms count as bonded within 1.22 times the sum of their covalent radii plus 0.1 Å, and hollows of different stacking aren't told apart.", "search": "The learned potential PET-MAD began 36 scans and 80 guesses with the bonds half made, and refined the lowest. DFT tried 1 of the lowest paths, and a lower one may exist. Moves between sites and conformers are taken to be faster than the step. One calculator jumped between all these structures, which is the likely cause of any warning on its trajectory's energy.", "known_errors": ["Against 15 barriers of small molecules on Ru, Rh, Ir and NiAl, derived from measurements (three are those of functionals that match molecular beams, one of them RPBE), the mean absolute error was 0.41 eV (46% of the mean size) in rev-vdW-DF2, 0.50 (55%) in r²SCAN+rVV10, 0.35 (39%) in optB88-vdW and 0.16 (18%) in RPBE. On average rev-vdW-DF2 put the 7 from the gas 0.56 eV (77%) too low, the 5 splittings on the surface 0.29 eV (31%) too low and the 3 recombinations 0.28 eV (22%) too high. In rev-vdW-DF2, 29 differences between them of over 0.2 eV (0.87 on average) were 58% off, and 86% had the right sign. So rev-vdW-DF2 missed our pass mark (0.2 eV and 25%, with differences under 50% off and 85% right in sign). RPBE met it. Trends between faces are barely tested. No measured case had a halogen, a precursor or a large ligand, or was on Mo or a silicide.", "A random 162 steps were searched again on PET-MAD alone, about three times as hard and from another seed. In rev-vdW-DF2 its top was over 0.1 eV lower (about 14% of a typical barrier) in 24, and that much higher in 11. Only 10 of the lower ones were converged saddles that lead to the products, and those were at most 0.5 eV lower.", "As a test of the program alone, VASP made r²SCAN+rVV10 single points on the same structures for 1099 steps of smaller fragments without spin. Its barriers differed from our DFT code's by a mean 0.004 eV (0.6% of their mean size), and by at most 0.03."], "outcome": "On the lowest proposed path DFT found no saddle, and its start relaxed straight to the products. The top is no stationary point: DFT relaxed it with its reacting coordinates held where PET-MAD's path was highest, and with springs on any other bond within the adsorbate that was about to part.", "top_above_the_free_molecule_eV": {"rev-vdW-DF2": -4.23, "r²SCAN+rVV10": -4.67, "optB88-vdW": -4.33, "RPBE": -3.21, "range": "1.46 eV, 36% of their mean size (0.44 eV without RPBE)", "signs": "agree"}, "rates": {"about": "By transition-state theory, at kT/h over the highest in free energy of the top and the two sides, with no tunnelling, diffusion or count of equivalent paths. Where two fragments meet, a constant is per site, and is to be multiplied by both coverages. The adsorbate's atoms vibrate harmonically on a rigid slab, with imaginary modes and those under 50 cm⁻¹ raised to that, which understates the entropy of what is loosely bound.", "°C": [200, 300, 400], "backward": {"rev-vdW-DF2_zero_point_change_to_the_top_eV": -0.02, "rev-vdW-DF2_prefactor_over_the_top_at_300_°C_per_s": "3.0e+12", "log10_rate_constant_per_s": {"rev-vdW-DF2": [-15.5, -10.6, -7.1], "r²SCAN+rVV10": [-16.6, -11.5, -7.9], "optB88-vdW": [-15.4, -10.5, -7.1], "RPBE": [-16.3, -11.2, -7.7], "range": [1.2, 1.0, 0.8], "range_without_RPBE": [1.2, 1.0, 0.8]}}}, "in_rev-vdW-DF2": {"apart": {"O*": "O to 3 Ru", "O2*": "O to 1 Ru (×2)"}, "along_the_path": {"top": {"eV_against_the_top_on_the_structures_mesh": 0.0, "parting_O1–O2_Å": 1.47, "bonded": "O to 2 Ru (×2)"}, "after": {"eV_against_the_top_on_the_structures_mesh": -0.85, "parting_O1–O2_Å": 2.85, "bonded": "O to 2 Ru (×2)"}}, "at_the_top": {"bonds_to_the_slab_Å": {"O1–Ru(s)": [2.06, 2.06], "O3–Ru(s)": [2.05, 2.05]}, "own_bonds_Å": {"O1–O2": 1.47, "O2–O3": 1.5}, "bader_charge_e": -1.08, "bader_charges_e": {"O1": -0.51, "O2": -0.05, "O3": -0.52}, "work_function_eV": {"clean": 5.2, "with_it": 5.49}, "d_band_centre_of_the_bonded_atoms_when_clean_eV": -1.38, "largest_move_of_a_slab_atom_Å": 0.11, "wavenumbers_cm-1": "459i 158 162 339 356 379 391 461 643", "structure_Å": "O1 0.00 0.00 1.45; O2 0.04 1.21 2.30; O3 0.00 2.44 1.44; Ru(s) 1.16 -0.16 -0.24; Ru(s) -1.53 -0.19 0.09; Ru(s) 1.16 2.58 -0.24; Ru(s) -1.53 2.62 0.09"}}, "notes": ["O3* has no energy, as it relaxed to 3 O*."], "doubts": ["Some of these results are doubtful; see the notes after them."], "notes_on_the_results": {"doubts": ["On PET-MAD the molecule broke as it landed in 111 of 112 tries, so it probably also has a faster way to split than this one."]}, "run_times": ["a search for a fragment's poses with the learned potential PET-MAD (59 atoms): 743 s on 16 vCPUs (AMD EPYC).", "a search for a step's saddles with the learned potential PET-MAD (59 atoms): 1,543 s on 16 vCPUs (AMD EPYC).", "rev-vdW-DF2 search for a saddle and its ends in our DFT code, with the learned potential PET-MAD choosing the steps (59 atoms): 326 s on 16 vCPUs (Intel Xeon).", "rev-vdW-DF2 relaxation of a slab in our DFT code (56 atoms): 27 s on 16 vCPUs (AMD EPYC).", "rev-vdW-DF2 single point on a slab in our DFT code, with a search for lower electronic states, 3 runs (56 to 59 atoms): 19 to 447 s each on 16 vCPUs (AMD EPYC, Intel Xeon).", "r²SCAN+rVV10 single point on a slab in our DFT code, with a search for lower electronic states, 2 runs (56 to 59 atoms): 134 to 283 s each on 16 vCPUs (AMD EPYC, Intel Xeon).", "optB88-vdW single point on a slab in our DFT code, with a search for lower electronic states, 2 runs (56 to 59 atoms): 45 to 112 s each on 16 vCPUs (AMD EPYC, Intel Xeon).", "RPBE single point on a slab in our DFT code, with a search for lower electronic states, 2 runs (56 to 59 atoms): 39 to 65 s each on 16 vCPUs (Intel Xeon).", "rev-vdW-DF2 force constants of an adsorbate by finite differences in our DFT code (59 atoms): 422 s on 16 vCPUs (Intel Xeon)."]}